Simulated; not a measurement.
{"formula": "Rh2Pd2Pt3", "space_group": "C2/m", "property": "electric field gradients and quadrupole couplings", "method": {"name": "r²SCAN", "program": "our DFT code", "known_error": "These runs use our DFT code's usual PAW data, as the ground state did."}, "notes": ["The gradients are for atoms at rest. Vzz is the tensor's principal value of largest size. A coupling is the size of eQVzz/h, for the isotope's tabulated quadrupole moment Q (Stone, IAEA, INDC(NDS)-0833, 2021). A site's number counts its element's sites in the structure's order.", "Spin–orbit coupling is left out, which can move the gradients at and beside Pt. In our tests it moved some heavy elements' by next to nothing, and Bi's in Bi₂Se₃ by over half.", "The gradients are those of the magnetic state, whose order, uneven filling of the orbitals or slight distortion can give a site a gradient or an asymmetry that the structure's symmetry forbids. Where it makes a site's atoms differ, the largest is given. An NQR line leaves out the hyperfine field of that order, which would split it.", "The remaining notes are on the crystal's structure and ground state.", "The magnetic orders were compared without spin–orbit coupling, which is strong on Rh, and can change which is lowest.", "r²SCAN can give a metal moments that are too large, or that the real one lacks, and can choose the wrong order."], "caution": "Some of these results are doubtful; see the notes after them.", "values": {"sites": {"Rh": {"Vzz_1e21_V_per_m2": -0.87, "asymmetry": 0.67}, "Pd": {"Vzz_1e21_V_per_m2": 0.55, "asymmetry": 0.9, "isotope": "105Pd", "quadrupole_coupling_size_MHz": 8.77, "highest_NQR_line_MHz": 2.36}, "Pt1": {"Vzz_1e21_V_per_m2": 1.94, "asymmetry": 0.84, "Vzz_axis": "at 69° to its shortest bond (to Pd)"}, "Pt2": {"Vzz_1e21_V_per_m2": 1.64, "asymmetry": 0.3, "Vzz_axis": "along b"}}}, "structure": {"cell": {"a": 8.756, "b": 3.874, "c": 6.175, "beta": 98.06}, "sites": [["Rh", "4i", 0.1435, 0, 0.4331], ["Pd", "4i", 0.2877, 0, 0.8549], ["Pt", "2a", 0, 0, 0], ["Pt", "4i", 0.4282, 0, 0.2904]], "relaxed_in": "r²SCAN", "starting_structure": "a calculated one from the Alexandria database"}, "ground_state": {"method": "r²SCAN", "program": "our DFT code", "energy_above_hull_meV_per_atom": 25, "magnetic_order": "ferromagnetic"}, "notes_on_the_results": {"notes": ["By Löwdin's projections in our DFT code, Pt1's d orbitals hold 8.95 electrons, and dxy + dx²−y² − (dxz + dyz)/2 − dz² is +0.05, with z along the axis of Vzz; Pt2's d orbitals hold 8.91 electrons, and dxy + dx²−y² − (dxz + dyz)/2 − dz² is +0.02, with z along the axis of Vzz. These counts move charge from anions to cations, so they compare only between sites with like neighbours, and to about 0.03 electron. A positive imbalance makes Vzz more positive, but uneven p orbitals, which aren't counted, often outweigh it.", "The gradient at Pd, Pt1 and Pt2 is what is left of large parts that cancel. In our repeats of gradients over 0.3 × 10²¹ V/m² that passed our other checks, our DFT code's and VASP's sizes differed by over a quarter at 3 of 36 sites of Pd.", "At Rh and Pd, a coarser mesh of k-points may change the gradient by up to a quarter, or by 0.04 × 10²¹ V/m² where it is small.", "We haven't compared a gradient at Pt1 and Pt2 with measurement, so the known error doesn't cover it.", "Where the asymmetry is near 1, Vzz's sign and axis say little."]}, "run_times": {"this_property": ["Our DFT code, r²SCAN single point with electric field gradients (7 atoms, 4,032 k-points, spin-polarised): 2.0 min on 16 vCPUs (Intel Xeon).", "Our DFT code, r²SCAN single point with electric field gradients on a coarser k-mesh as a check (7 atoms, 1,944 k-points, spin-polarised): 1.7 min on 16 vCPUs (Intel Xeon).", "Our DFT code, r²SCAN single point (7 atoms, 864 k-points, spin-polarised): 60 s on 16 vCPUs (AMD EPYC).", "Together these used 76 vCPU-minutes."]}}